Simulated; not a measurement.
{"formula": "HoCuSb2", "space_group": "P4/nmm", "property": "Bader charges", "method": {"name": "r²SCAN, with Bader's analysis of the density", "program": "our DFT code", "known_error": "In our tests on ten compounds of lanthanides with 4f in the core, our DFT code's charge on the lanthanide was 0.03 to 0.08 e higher than VASP's, and no other element's differed by more."}, "notes": ["Sites are numbered by element in the order of the structure's list, and are given only where an element's atoms differ by 0.05 e or more.", "A Bader charge is not an oxidation state: in a salt it's usually smaller, and in an alloy it also counts how the atoms share the space.", "Our own script averages the atoms' charges, and gives any maximum of the density on a bond between two like atoms of a non-metal or metalloid to those atoms.", "Electrons between the atoms, as in an electride, count as an atom's unless the density has a maximum there.", "The values leave out spin–orbit coupling.", "The remaining notes are on the crystal's structure and ground state.", "Ho is calculated as trivalent, with its 4f electrons held in the core, so their moment and levels are left out. Its PAW file is pslibrary's, regenerated with an added f projector that was set by agreement with VASP.", "The ground state's values with spin–orbit coupling are our DFT code's without it, plus the changes that VASP finds in r²SCAN, since our DFT code can't add it with our PAW files that hold 4f electrons in the core."], "values": {"mean_charges_e": {"Ho": 1.6, "Cu": -0.1, "Sb": -0.75}, "charges_of_unlike_sites_e": {"Sb1": -0.58, "Sb2": -0.92}, "mean_basin_volumes_Å3": {"Ho": 17.1, "Cu": 14.9, "Sb": 29.0}}, "structure": {"origin_choice": 2, "cell": {"a": 4.243, "c": 9.991}, "sites": [["Ho", "2c", 0.25, 0.25, 0.2518], ["Cu", "2a", 0.75, 0.25, 0], ["Sb", "2b", 0.75, 0.25, 0.5], ["Sb", "2c", 0.25, 0.25, 0.8404]], "relaxed_in": "r²SCAN", "starting_structure": "a calculated one from the Materials Project"}, "ground_state": {"method": "r²SCAN", "program": "our DFT code", "energy_above_hull_meV_per_atom": 3, "magnetic_order_without_4f_moments": "none"}, "run_times": {"this_property": ["Our DFT code, r²SCAN single point with Bader charges (8 atoms, 486 k-points): 22 s on 4 vCPUs (AMD EPYC)."]}}